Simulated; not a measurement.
{"formula": "MnSb2S4", "space_group": "C2/m", "property": "electric field gradients and quadrupole couplings", "method": {"name": "r²SCAN+rVV10", "program": "dft", "known_error": "In our tests on 74 crystals, none a known magnet or with a U, 83 quadrupole couplings lay typically 10% from the measured ones, but small ones can be far off, and in four salts with nearly degenerate d orbitals Fe's Mössbauer splittings were mostly 1.6 to 3 times too large."}, "notes": ["The gradients are for atoms at rest. Vzz is the tensor's principal value of largest size. A coupling is the size of eQVzz/h, for the isotope's tabulated quadrupole moment Q (Stone, IAEA, INDC(NDS)-0833, 2021). A site's number counts its element's sites in the structure's order.", "Spin–orbit coupling is left out, which can move the gradients at and beside Sb. In our tests it moved some heavy elements' by next to nothing, and Bi's in Bi₂Se₃ by over half.", "The gradients are those of the magnetic state, whose order, uneven filling of the orbitals or slight distortion can give a site a gradient or an asymmetry that the structure's symmetry forbids. Where it makes a site's atoms differ, the largest is given. An NQR line leaves out the hyperfine field of that order, which would split it.", "The remaining notes are on the crystal's structure and ground state.", "A crystal with this formula and space group has been made, but this one began from another, predicted structure, and needn't have the same arrangement of atoms.", "A non-collinear magnetic order, of which none was calculated, may be lower.", "Without a U, the gap in r²SCAN+rVV10 of a compound with moments on an open d shell can be several times too narrow.", "r²SCAN+rVV10 can choose the wrong magnetic order, or give one to a crystal that really has none."], "structure": {"cell": {"a": 12.422, "b": 3.788, "c": 7.92, "beta": 108.21}, "sites": [["Mn", "2a", 0, 0, 0], ["Sb", "4i", 0.2446, 0, 0.7578], ["S", "4i", 0.136, 0, 0.3152], ["S", "4i", 0.3776, 0, 0.0659]], "relaxed_in": "r²SCAN+rVV10", "starting_structure": "a guess, made by putting other elements into another crystal's structure, and relaxing or resizing it with learned potentials"}, "values": {"sites": {"Mn": {"Vzz_1e21_V_per_m2": -1.22, "asymmetry": 0.54, "isotope": "55Mn", "quadrupole_coupling_size_MHz": 9.77, "highest_NQR_line_MHz": 2.79}, "Sb": {"Vzz_1e21_V_per_m2": -20.7, "asymmetry": 0.15, "Vzz_axis": "at 33° to its shortest bond (to S)", "isotope": "121Sb", "quadrupole_coupling_size_MHz": 272, "highest_NQR_line_MHz": 81.3}, "S1": {"Vzz_1e21_V_per_m2": -9.21, "asymmetry": 0.43, "isotope": "33S", "quadrupole_coupling_size_MHz": 15.5, "highest_NQR_line_MHz": 7.97}, "S2": {"Vzz_1e21_V_per_m2": 8.82, "asymmetry": 0.28, "isotope": "33S", "quadrupole_coupling_size_MHz": 14.8, "highest_NQR_line_MHz": 7.5}}}, "ground_state": {"method": "r²SCAN+rVV10", "program": "dft", "energy_above_hull_meV_per_atom": 13, "magnetic_order": "antiferromagnetic"}, "notes_on_the_results": {"notes": ["By Löwdin's projections, Sb's p orbital along the axis of Vzz holds 0.90 electrons, and the two across it 0.73 each on average. These counts move charge from anions to cations, so they compare only between sites with like neighbours, and to about 0.03 electron. In our tests an imbalance of under 0.2 electron followed the gradient poorly.", "The remaining notes are on the crystal's structure and ground state.", "Another structure of this formula, a measured one (COD 9011491) in space group Pnma, lies 11 meV per atom below the crystal."]}, "run_times": {"this_property": ["r²SCAN+rVV10 single point with electric field gradients (14 atoms, 120 k-points, spin-polarised): 53 s on 16 vCPUs (Intel Xeon).", "r²SCAN+rVV10 single point (14 atoms, 120 k-points, spin-polarised): 35 s on 16 vCPUs (AMD EPYC).", "Together these used 23 vCPU-minutes."]}}